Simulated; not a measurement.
{"formula": "Ti2Nb4Al3C3", "space_group": "C2/c", "property": "electric field gradients and quadrupole couplings", "method": {"name": "r²SCAN", "program": "dft", "known_error": "In our tests on 74 crystals, 83 quadrupole couplings of various elements lay typically 10% from the measured ones, and within 25% four times in five, though small ones can be far off."}, "notes": ["The gradients are for atoms at rest. Vzz is the tensor's principal value of largest size. A coupling is the size of eQVzz/h, for the isotope's tabulated quadrupole moment Q (Stone, IAEA, INDC(NDS)-0833, 2021). A site's number counts its element's sites in the structure's order."], "caution": "Some of these results are doubtful; see the notes after them.", "structure": {"cell": {"a": 9.242, "b": 5.337, "c": 14.235, "beta": 102.5}, "sites": [["Ti", "8f", 0.0544, 0.0829, 0.9138], ["Nb", "8f", 0.1128, 0.4159, 0.0887], ["Nb", "8f", 0.2209, 0.4171, 0.4112], ["Al", "4e", 0, 0.5925, 0.25], ["Al", "8f", 0.1622, 0.0788, 0.2502], ["C", "4c", 0.25, 0.25, 0], ["C", "8f", 0.0824, 0.2471, 0.5]], "relaxed_in": "r²SCAN", "starting_structure": "a calculated one from the Open Quantum Materials Database"}, "values": {"sites": {"Ti": {"Vzz_1e21_V_per_m2": 1.56, "asymmetry": 0.25, "isotope": "49Ti", "quadrupole_coupling_size_MHz": 9.33, "highest_NQR_line_MHz": 1.99}, "Nb1": {"Vzz_1e21_V_per_m2": 4.37, "asymmetry": 0.15, "isotope": "93Nb", "quadrupole_coupling_size_MHz": 33.8, "highest_NQR_line_MHz": 5.62}, "Nb2": {"Vzz_1e21_V_per_m2": 4.34, "asymmetry": 0.14, "isotope": "93Nb", "quadrupole_coupling_size_MHz": 33.6, "highest_NQR_line_MHz": 5.59}, "Al1": {"Vzz_1e21_V_per_m2": -4.11, "asymmetry": 0.09, "Vzz_axis": "at 37° to its shortest bond (to Ti)", "isotope": "27Al", "quadrupole_coupling_size_MHz": 14.6, "highest_NQR_line_MHz": 4.36}, "Al2": {"Vzz_1e21_V_per_m2": -4.12, "asymmetry": 0.09, "Vzz_axis": "at 37° to its shortest bond (to Ti)", "isotope": "27Al", "quadrupole_coupling_size_MHz": 14.6, "highest_NQR_line_MHz": 4.37}, "C1": {"Vzz_1e21_V_per_m2": 0.21, "asymmetry": 0.21}, "C2": {"Vzz_1e21_V_per_m2": 0.22, "asymmetry": 0.31}}}, "ground_state": {"method": "r²SCAN", "program": "dft", "energy_above_hull_meV_per_atom": 6, "magnetic_order": "none"}, "notes_on_the_results": {"notes": ["By Löwdin's projections, Al1's p orbital along the axis of Vzz holds 0.98 electrons, and the two across it 0.67 each on average; Al2's p orbital along the axis of Vzz holds 0.98 electrons, and the two across it 0.67 each on average. These counts move charge from anions to cations, so they compare only between sites with like neighbours, and to about 0.03 electron. In our tests such counts followed large changes of a gradient, but not always those of about 10%.", "At Ti, Nb1, Nb2, C1 and C2, a coarser mesh of k-points may change the gradient by up to a quarter, or by 0.04 × 10²¹ V/m² where it is small."]}, "run_times": {"this_property": ["r²SCAN single point with electric field gradients, 2 runs (24 atoms): 15 s (243 k-points) and 29 s (576 k-points) on 16 vCPUs (AMD EPYC).", "r²SCAN single point (24 atoms, 243 k-points): 25 s on 16 vCPUs (AMD EPYC).", "Together these used 18 vCPU-minutes."]}}